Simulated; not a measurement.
{"formula": "Rb2KUS4", "space_group": "P2/m", "property": "magnetic ground state among collinear orders", "method": {"name": "r²SCAN+rVV10", "program": "dft", "known_error": "On compounds of Ce, Yb and the actinides in our tests, it told rightly whether a magnet has a net moment or is an antiferromagnet in 29 of 41, and gave moments to 30 of 43 that have no magnetic order. Its competing phases and elements may have used any of our builds. Put on one zero, their energies agreed within 0.13 meV per atom in nine of ten, but about one magnetic run in fifty ended in another state."}, "notes": ["The moments are spins alone, and a site's is that within a sphere whose radius is about 0.4 of its atom's shortest bond.", "A label such as S1 counts that element's sites, in the structure's order.", "The values with spin–orbit coupling rest on a further run, with no atom moved and the spins started along c. All the others leave it out. A small change in an actinide's spin doesn't show that the coupling matters little.", "A partly filled 5f shell has several states in r²SCAN, and a calculation can end in one that is up to 0.1 eV per atom above the lowest, with another gap and another ranking of the magnetic orders.", "The moments on uranium are the spins alone, without the orbital moment, which opposes the spin and is usually as large or larger. The real moments on uranium, and their order, may be quite different, or they may vanish.", "r²SCAN puts the filled 5f levels of uranium too high and the empty ones too low, so the real gap may be much wider than r²SCAN's.", "With spin–orbit coupling a gap in r²SCAN+rVV10 is usually too narrow, so it needn't be nearer the real one than the gap without."], "caution": "Some of these results are doubtful; see the notes after them.", "structure": {"cell": {"a": 7.584, "b": 4.189, "c": 7.862, "beta": 108.01}, "sites": [["Rb", "1a", 0, 0, 0], ["Rb", "1e", 0.5, 0.5, 0], ["K", "1f", 0, 0.5, 0.5], ["U", "1g", 0.5, 0, 0.5], ["S", "2m", 0.2915, 0, 0.6959], ["S", "2n", 0.3021, 0.5, 0.3081]], "relaxed_in": "r²SCAN+rVV10", "starting_structure": "a calculated one from the Alexandria database"}, "values": {"magnetic_order": "antiferromagnetic", "kind_of_order_is_decided_in_this_method": true, "net_moment_μB_per_formula_unit": 0.0, "site_moments_μB": {"U": [1.18, -1.18], "S1": [0.07, -0.07]}, "with_spin_orbit": {"sizes_of_spin_moments_μB": {"U": 1.07}}, "without_it_on_the_same_k_points": {"sizes_of_spin_moments_μB": {"U": 1.18}}, "list_of_orders": [{"order": "the ground state's order (spins opposed in all of the U–U pairs at 4.19 Å, none at 7.58 Å and none at 7.86 Å)", "energy_meV_per_magnetic_atom": -3.4}, {"order": "spins opposed in all of the U–U pairs at 4.19 Å, none at 7.58 Å and all at 7.86 Å", "energy_meV_per_magnetic_atom": -3.3}, {"order": "spins opposed in all of the U–U pairs at 4.19 Å, all at 7.58 Å and none at 7.86 Å", "energy_meV_per_magnetic_atom": -3.2}, {"order": "spins opposed in all of the U–U pairs at 4.19 Å, all at 7.58 Å and all at 7.86 Å", "energy_meV_per_magnetic_atom": -2.9}, {"order": "parallel spins", "energy_meV_per_magnetic_atom": 0}]}, "ground_state": {"method": "r²SCAN+rVV10", "program": "dft", "energy_above_hull_meV_per_atom": 25}, "notes_on_the_results": {"notes": ["By their coarse meshes of k-points, the list's energies can be several meV off.", "Spins are opposed in all of the U–U pairs at 4.19 Å. The spins form alternating (010) layers, 4.2 Å apart.", "This is the lowest state found from nine collinear starts. The list's distances and energies, per U, are from rougher runs with fewer k-points, on the structure relaxed from parallel spins. With the full k-points, and relaxed only where that promised a gain, this state lies 3.4 meV per U below parallel spins. Relaxing this order promised next to no gain, so its structure is the one to which the parallel start relaxed. The list leaves out further states, from −0.3 up."]}}